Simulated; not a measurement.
{"molecule": "Ni(Me-amd)2", "what": "The cross section and rate for the ionisation of bis(N,N'-dimethylacetamidinato)nickel by electrons, with its polarisability, in the gas", "formula": "C8H18N4Ni", "ligands": {"Me-amd": "N,N'-dimethylacetamidinato"}, "about": "Each species is calculated as one molecule in vacuum, in its lowest form found. Molecules are chosen to fill series, and some have never been made.", "series": ["The ions of M(Me-amd)2, in the gas", "The ions of NiX2, in the gas", "The ions of Ni(OH)₂₋ₙ(Me-amd)ₙ, in the gas"], "method": {"structure": "The lowest form found of the neutral, a singlet, from starts that the learned potential OrbMol-v2 proposed. It was relaxed in ωB97X-D3(BJ), in PySCF.", "cross_section": "The binary-encounter-Bethe (BEB) model of Kim and Rudd (Phys. Rev. A 50, 3954), a formula with no fitted constant, on the binding and kinetic energies of Hartree–Fock orbitals from PySCF 2.15.1. Those are in def2-TZVP. The level with the largest share (55%) of the orbital that ωB97X-D3(BJ)'s ion lacks is moved to ωB97M-V's vertical ionisation energy, as is any that lies above that, and the others keep Hartree–Fock's energies, which are often too deep. The rates depend strongly on those levels, so they're rougher than the peak. It's the total over all the ions that a collision gives, but leaves out excitation followed by autoionisation. Orbitals of like energies are listed together. Atoms beyond Ne have that basis uncontracted, and SBKJC core potentials, after Huo and Kim (Chem. Phys. Lett. 319, 576). Ionisation from those cores is left out.", "on_G₀W₀'s_levels": "The same sum, on ωB97X-D3(BJ)'s orbitals in that basis, with their binding energies from PySCF's G₀W₀ (density-fitted, by analytic continuation), and with no level moved. Each estimates a band of the photoelectron spectrum, without spin–orbit coupling, though beyond about 20 eV a real band often breaks up into satellites. Levels that DFT puts deeper than 40 eV only keep DFT's energies, and are marked so. A level's make-up is Löwdin's, in the free atoms' orbitals.", "dipole_and_polarisability": "ωB97M-V without its VV10 term, in PySCF, with all electrons in x2c-TZVPPall and diffuse functions. The polarisability is the electronic part alone, from the dipole in small static fields."}, "checks_against_measurements": ["On 1 measured peak cross section of a transition metal's compound, BEB on Hartree–Fock's levels is off by 0.30 Å² (2.0%), but that is too few to judge. BEB on G₀W₀'s levels is off by 9.7%.", "The rates, and the cross sections away from the peak, aren't checked.", "On 23 measured first photoelectron bands of transition metals' compounds (mostly closed shells), G₀W₀ is off by a mean of 0.25 eV (2.6%) and at most 0.7 eV, which passes the limit of 5% that was set beforehand. Their deeper levels aren't checked.", "On 16 measured polarisabilities (of hydrides, halides, three metallocenes and OsO4), ωB97M-V is off by a mean of 0.31 Å³ (3.6%), which passes the limit of 6% that was set beforehand, as do its trends. It had no case like this one, so this counts as unchecked."], "doubts": ["Some of these results are doubtful; see the notes after them."], "vertical_ionisation_energy_eV": {"ωB97M-V": 6.73, "PBE0-D3(BJ)": 6.39, "r²SCAN-D4": 6.03, "B2GP-PLYP-D3(BJ)": 6.41}, "Hartree–Fock_orbitals_[binding_eV,kinetic_eV,electrons]": [[8.3, 44.8, 2], [8.3, 55.4, 2, "moved to the ionisation energy"], [10.6, 47.8, 2], [11.2, 78.5, 2], [11.8, 44.4, 2], [11.8, 91.6, 2], [12.1, 56.2, 2], [12.4, 33.9, 2], [13.6, 170.4, 2], [14.1, 58.8, 2], [14.4, 39.8, 2], [14.6, 180.7, 2], [14.7, 45.1, 2], [14.7, 135.8, 2], [14.9, 29.5, 4], [15.1, 27.4, 2], [15.3, 60.2, 2], [15.4, 70.3, 2], [15.5, 27.1, 2], [15.7, 45.6, 2], [15.9, 169.7, 2], [16.8, 26.0, 2], [17.0, 48.2, 2], [17.4, 35.0, 4], [17.6, 31.4, 2], [18.2, 85.5, 2], [18.9, 42.4, 2], [19.3, 43.4, 2], [23.5, 41.8, 4], [25.8, 38.4, 4], [27.0, 38.3, 4], [30.8, 50.0, 4], [34.2, 49.2, 4], [86.8, 126.5, 6], [132.9, 66.6, 2], [306.2, 436.0, 16], [422.0, 601.8, 8]], "BEB_cross_section_Å²": {"8 eV": 0.291, "10 eV": 1.03, "12 eV": 1.93, "15 eV": 4.08, "20 eV": 9.75, "30 eV": 18.9, "50 eV": 27.5, "70 eV": 29.9, "100 eV": 29.9, "200 eV": 24.8, "500 eV": 15.2, "1000 eV": 9.41}, "its_peak": {"eV": 83, "Å²": 30.2}, "BEB_rate_coefficient_for_Maxwellian_electrons_m³_per_s": {"kT = 2 eV": {"value": 1.3e-15, "with_the_methods'_highest_and_lowest_ionisation_energies": [1.3e-15, 1.8e-15]}, "kT = 3 eV": {"value": 7.2e-15, "with_the_methods'_highest_and_lowest_ionisation_energies": [7.2e-15, 8.7e-15]}, "kT = 5 eV": {"value": 3.9e-14, "with_the_methods'_highest_and_lowest_ionisation_energies": [3.9e-14, 4.3e-14]}, "kT = 10 eV": {"value": 2e-13, "with_the_methods'_highest_and_lowest_ionisation_energies": [2e-13, 2e-13]}}, "on_G₀W₀'s_levels": {"G₀W₀_levels_[binding_eV,kinetic_eV,electrons,make-up]": [[6.9, 109.8, 2, "61% N 2p, 27% Ni 3d"], [7.3, 201.0, 2, "83% Ni 3d"], [7.5, 47.1, 2, "85% N 2p"], [7.5, 205.6, 2, "78% Ni 3d"], [8.7, 180.1, 2, "74% Ni 3d"], [8.8, 231.8, 2, "92% Ni 3d"], [9.4, 49.8, 2, "64% N 2p"], [10.3, 46.5, 2, "65% N 2p"], [10.9, 67.1, 2, "40% N 2p, 23% C 2p"], [11.2, 72.5, 2, "35% N 2p, 23% Ni 3d"], [11.4, 34.8, 2, "42% C 2p, 35% N 2p"], [11.7, 59.8, 2, "37% C 2p, 25% N 2p"], [13.1, 46.8, 2, "46% C 2p, 28% N 2p"], [13.3, 40.9, 2, "50% C 2p, 28% N 2p"], [13.7, 34.3, 2, "53% C 2p, 31% H 1s"], [14.1, 29.3, 8, "57% C 2p, 34% H 1s"], [14.5, 28.9, 6, "55% C 2p, 30% H 1s"], [15.4, 27.8, 4, "56% C 2p"], [15.8, 35.9, 4, "52% C 2p, 24% N 2p"], [16.1, 31.4, 2, "49% C 2p, 25% N 2p"], [16.1, 41.6, 2, "45% C 2p, 27% N 2p"], [17.0, 42.7, 4, "37% C 2p"], [20.8, 43.6, 4, "30% C 2s, 30% H 1s"], [22.7, 39.1, 4, "40% C 2s, 26% H 1s"], [23.6, 39.5, 4, "50% C 2s, 26% H 1s"], [26.1, 50.8, 4, "43% N 2s, 24% C 2p"], [28.8, 50.0, 4, "41% N 2s, 33% C 2s"], [72.5, 125.8, 4, "100% Ni 3p", "DFT's"], [73.4, 125.7, 2, "99% Ni 3p", "DFT's"], [113.7, 66.1, 2, "98% Ni 3s", "DFT's"], [280.2, 435.5, 16, "99% C 1s", "DFT's"], [391.3, 601.3, 8, "100% N 1s", "DFT's"]], "BEB_cross_section_Å²": {"8 eV": 0.283, "10 eV": 1.36, "12 eV": 2.95, "15 eV": 6.23, "20 eV": 13.8, "30 eV": 24.9, "50 eV": 34.4, "70 eV": 36.7, "100 eV": 36.3, "200 eV": 29.8, "500 eV": 18.2, "1000 eV": 11.2}, "its_peak": {"eV": 78, "Å²": 36.9}, "BEB_rate_coefficient_for_Maxwellian_electrons_m³_per_s": {"kT = 2 eV": 1.7e-15, "kT = 3 eV": 1e-14, "kT = 5 eV": 5.5e-14, "kT = 10 eV": 2.6e-13}, "agreement": "Its first level, at 6.92 eV, is 3% above ωB97M-V's vertical ionisation energy. Its peak is 22% above that on Hartree–Fock's levels, and its rate at kT = 3 eV is 41% above theirs."}, "in_ωB97M-V": {"dipole_moment_D": 0.0, "mean_polarisability_Å³": 23.8}, "atoms_in_ωB97X-D3(BJ)_Å": "Ni 0.000 0.000 0.000; C -2.895 -0.889 -0.750; N -1.541 -1.099 -0.299; C -1.243 -1.769 0.807; C -2.219 -2.571 1.624; N 0.027 -1.552 1.125; C 0.586 -1.892 2.410; H -3.492 -0.264 -0.058; H -2.875 -0.378 -1.723; H -3.434 -1.843 -0.895; H -1.709 -3.368 2.181; H -2.994 -3.018 0.987; H -2.718 -1.912 2.353; H 0.150 -1.307 3.243; H 0.457 -2.964 2.646; H 1.667 -1.693 2.397; C 2.896 0.889 0.750; N 1.541 1.099 0.299; C 1.243 1.769 -0.808; C 2.219 2.571 -1.624; N -0.027 1.552 -1.125; C -0.586 1.892 -2.411; H 3.492 0.264 0.057; H 3.435 1.842 0.895; H 2.876 0.378 1.723; H 2.718 1.913 -2.353; H 1.709 3.369 -2.181; H 2.993 3.019 -0.986; H -0.457 2.964 -2.646; H -0.151 1.307 -3.243; H -1.668 1.693 -2.397", "notes_on_the_results": {"doubts": ["ωB97M-V lies 0.32 eV outside the other functionals' range for the vertical ionisation energy, so the main value is unsure. In smaller compounds of transition metals where it did so, CCSD(T) usually lay towards the others."]}, "run_times": ["ωB97X-D3(BJ) relaxations of a neutral species, with its vibrations, and its single points in four functionals and with spin–orbit coupling, and its ions at that structure, its Hartree–Fock orbitals and its dipole in small fields, in PySCF (31 atoms): 3,563 s on 16 vCPUs (AMD EPYC).", "ωB97X-D3(BJ) single points of a neutral and its cation, with the neutral's Hartree–Fock orbitals and G0W0 levels, in PySCF (31 atoms): 745 s on 16 vCPUs (AMD EPYC)."]}